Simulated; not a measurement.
{"series": "Ions by the loss of Et from BHₙEt, in the gas", "what_changes": "the number of H ligands, n", "about": "These values are gathered from the members' own records, and the series may have further members that aren't given here. A pair of members is compared in the methods that have both. The methods disagree on it if two put it in opposite orders, each by more than any stated margin, and it's otherwise too close to tell if one is within that margin. Signs are counted likewise. A percentage is null where the mean size is within the margin. Agreement between methods doesn't show that they're right.", "quantities": [{"quantity": "the threshold at 0 K of dissociative attachment, with the electron on what is lost, in eV", "methods_and_checks": ["A threshold is the least energy that an electron has to bring for the parts at rest, with no barrier or resonance calculated, and a negative one means that the step gives out energy. Single points in PySCF, in a triple-zeta basis with diffuse functions (quadruple zeta for CCSD(T)), on ωB97X-D3(BJ) structures, with a shared spin–orbit shift and, unless the value is vertical, zero-point energy. A member may never have been made. Each ion has the lowest form that any start reached. Other isomers weren't searched for, and may lie lower. Thresholds of attachment aren't checked against measurements."], "members": [{"member": "e⁻ + BEt → B + C2H5⁻", "ωB97M-V": 4.08, "PBE0-D3(BJ)": 4.07, "r²SCAN-D4": 3.93, "B2GP-PLYP-D3(BJ)": 3.98, "CCSD(T)": 3.92}, {"member": "e⁻ + BHEt → BH + C2H5⁻", "ωB97M-V": 3.64, "PBE0-D3(BJ)": 4.1, "r²SCAN-D4": 4.16, "B2GP-PLYP-D3(BJ)": 3.83, "CCSD(T)": 3.52}, {"member": "e⁻ + BH2Et → BH2 + C2H5⁻", "ωB97M-V": 4.65, "PBE0-D3(BJ)": 4.62, "r²SCAN-D4": 4.46, "B2GP-PLYP-D3(BJ)": 4.58, "CCSD(T)": 4.55}], "agreement": {"margin": 0.05, "all methods": {"on_each_member's_sign": {"agree": 3, "disagree": 0}, "on_each_pair's_order": {"agree": 2, "disagree": 1}}, "PBE0-D3(BJ) against ωB97M-V": {"on_each_member's_sign": {"agree": 3, "disagree": 0}, "on_each_pair's_order": {"agree": 2, "disagree": 0, "too_close_to_tell": 1}, "mean_difference": 0.14, "mean_absolute_difference_as_percent_of_the_mean_size": 4.0, "mean_absolute_difference_in_changes_between_members_as_percent_of_their_mean_size": 48.5}, "r²SCAN-D4 against ωB97M-V": {"on_each_member's_sign": {"agree": 3, "disagree": 0}, "on_each_pair's_order": {"agree": 2, "disagree": 1}, "mean_difference": 0.06, "mean_absolute_difference_as_percent_of_the_mean_size": 7.0, "mean_absolute_difference_in_changes_between_members_as_percent_of_their_mean_size": 70.3}, "B2GP-PLYP-D3(BJ) against ωB97M-V": {"on_each_member's_sign": {"agree": 3, "disagree": 0}, "on_each_pair's_order": {"agree": 3, "disagree": 0}, "mean_difference": 0.00667, "mean_absolute_difference_as_percent_of_the_mean_size": 2.9, "mean_absolute_difference_in_changes_between_members_as_percent_of_their_mean_size": 28.7}, "CCSD(T) against ωB97M-V": {"on_each_member's_sign": {"agree": 3, "disagree": 0}, "on_each_pair's_order": {"agree": 3, "disagree": 0}, "mean_difference": -0.127, "mean_absolute_difference_as_percent_of_the_mean_size": 3.1, "mean_absolute_difference_in_changes_between_members_as_percent_of_their_mean_size": 5.9}}}, {"quantity": "the threshold at 0 K of dissociative ionisation, in eV", "methods_and_checks": ["A threshold is the least energy that an electron has to bring for the parts at rest, with no barrier or resonance calculated, and a negative one means that the step gives out energy. Single points in PySCF, in a triple-zeta basis with diffuse functions (quadruple zeta for CCSD(T)), on ωB97X-D3(BJ) structures, with a shared spin–orbit shift and, unless the value is vertical, zero-point energy. A member may never have been made. Each ion has the lowest form that any start reached. Other isomers weren't searched for, and may lie lower. The check that follows covers only the members that are marked as within it. On 16 measured thresholds of dissociative ionisation (of halomethanes, three hydrides and three carbonyls), ωB97M-V is off by a mean of 0.25 eV (2.1%), which passes the limit of 3% that was set beforehand, as do its trends."], "members": [{"member": "e⁻ + BEt → B⁺ + C2H5 + 2 e⁻", "ωB97M-V": 12.08, "PBE0-D3(BJ)": 12.33, "r²SCAN-D4": 12.25, "B2GP-PLYP-D3(BJ)": 12.1, "CCSD(T)": 11.93}, {"member": "e⁻ + BHEt → BH⁺ + C2H5 + 2 e⁻", "ωB97M-V": 13.14, "PBE0-D3(BJ)": 13.24, "r²SCAN-D4": 13.09, "B2GP-PLYP-D3(BJ)": 13.01, "CCSD(T)": 13.08}, {"member": "e⁻ + BH2Et → BH2⁺ + C2H5 + 2 e⁻", "ωB97M-V": 12.57, "PBE0-D3(BJ)": 12.66, "r²SCAN-D4": 12.57, "B2GP-PLYP-D3(BJ)": 12.45, "CCSD(T)": 12.54}], "agreement": {"margin": 0.05, "all methods": {"on_each_member's_sign": {"agree": 3, "disagree": 0}, "on_each_pair's_order": {"agree": 3, "disagree": 0}}, "PBE0-D3(BJ) against ωB97M-V": {"on_each_member's_sign": {"agree": 3, "disagree": 0}, "on_each_pair's_order": {"agree": 3, "disagree": 0}, "mean_difference": 0.147, "mean_absolute_difference_as_percent_of_the_mean_size": 1.2, "mean_absolute_difference_in_changes_between_members_as_percent_of_their_mean_size": 15.1}, "r²SCAN-D4 against ωB97M-V": {"on_each_member's_sign": {"agree": 3, "disagree": 0}, "on_each_pair's_order": {"agree": 3, "disagree": 0}, "mean_difference": 0.04, "mean_absolute_difference_as_percent_of_the_mean_size": 0.6, "mean_absolute_difference_in_changes_between_members_as_percent_of_their_mean_size": 20.8}, "B2GP-PLYP-D3(BJ) against ωB97M-V": {"on_each_member's_sign": {"agree": 3, "disagree": 0}, "on_each_pair's_order": {"agree": 3, "disagree": 0}, "mean_difference": -0.0767, "mean_absolute_difference_as_percent_of_the_mean_size": 0.7, "mean_absolute_difference_in_changes_between_members_as_percent_of_their_mean_size": 14.2}, "CCSD(T) against ωB97M-V": {"on_each_member's_sign": {"agree": 3, "disagree": 0}, "on_each_pair's_order": {"agree": 3, "disagree": 0}, "mean_difference": -0.08, "mean_absolute_difference_as_percent_of_the_mean_size": 0.6, "mean_absolute_difference_in_changes_between_members_as_percent_of_their_mean_size": 11.3}}}, {"quantity": "the threshold at 0 K of dissociative attachment, with the electron on what remains, in eV", "methods_and_checks": ["A threshold is the least energy that an electron has to bring for the parts at rest, with no barrier or resonance calculated, and a negative one means that the step gives out energy. Single points in PySCF, in a triple-zeta basis with diffuse functions (quadruple zeta for CCSD(T)), on ωB97X-D3(BJ) structures, with a shared spin–orbit shift and, unless the value is vertical, zero-point energy. A member may never have been made. Each ion has the lowest form that any start reached. Other isomers weren't searched for, and may lie lower. Thresholds of attachment aren't checked against measurements."], "members": [{"member": "e⁻ + BEt → B⁻ + C2H5", "ωB97M-V": 3.51, "PBE0-D3(BJ)": 3.22, "r²SCAN-D4": 2.91, "B2GP-PLYP-D3(BJ)": 3.41, "CCSD(T)": 3.44}, {"member": "e⁻ + BHEt → BH⁻ + C2H5", "ωB97M-V": 3.26, "PBE0-D3(BJ)": 3.32, "r²SCAN-D4": 3.2, "B2GP-PLYP-D3(BJ)": 3.35, "CCSD(T)": 3.19}, {"member": "e⁻ + BH2Et → BH2⁻ + C2H5", "note": "The singlet of BH2⁻ lies too close to its triplet to be sure of its spin.", "ωB97M-V": 4.14, "PBE0-D3(BJ)": 3.83, "r²SCAN-D4": 3.53, "B2GP-PLYP-D3(BJ)": 4.1, "CCSD(T)": 4.07}], "agreement": {"margin": 0.05, "all methods": {"on_each_member's_sign": {"agree": 3, "disagree": 0}, "on_each_pair's_order": {"agree": 2, "disagree": 1}}, "PBE0-D3(BJ) against ωB97M-V": {"on_each_member's_sign": {"agree": 3, "disagree": 0}, "on_each_pair's_order": {"agree": 2, "disagree": 1}, "mean_difference": -0.18, "mean_absolute_difference_as_percent_of_the_mean_size": 6.0, "mean_absolute_difference_in_changes_between_members_as_percent_of_their_mean_size": 42.0}, "r²SCAN-D4 against ωB97M-V": {"on_each_member's_sign": {"agree": 3, "disagree": 0}, "on_each_pair's_order": {"agree": 2, "disagree": 1}, "mean_difference": -0.423, "mean_absolute_difference_as_percent_of_the_mean_size": 11.6, "mean_absolute_difference_in_changes_between_members_as_percent_of_their_mean_size": 62.5}, "B2GP-PLYP-D3(BJ) against ωB97M-V": {"on_each_member's_sign": {"agree": 3, "disagree": 0}, "on_each_pair's_order": {"agree": 3, "disagree": 0}, "mean_difference": -0.0167, "mean_absolute_difference_as_percent_of_the_mean_size": 2.1, "mean_absolute_difference_in_changes_between_members_as_percent_of_their_mean_size": 21.6}, "CCSD(T) against ωB97M-V": {"on_each_member's_sign": {"agree": 3, "disagree": 0}, "on_each_pair's_order": {"agree": 3, "disagree": 0}, "mean_difference": -0.07, "mean_absolute_difference_as_percent_of_the_mean_size": 1.9, "mean_absolute_difference_in_changes_between_members_as_percent_of_their_mean_size": 0.0}}}]}